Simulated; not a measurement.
{"formula": "CaInF3", "space_group": "R3m", "property": "lattice thermal conductivity", "of": {"temperature_K": 300}, "method": {"name": "the phonons' Boltzmann equation with three-phonon, four-phonon and isotope scattering, and wave-like tunnelling between branches, on forces from r²SCAN", "program": "The DFT code, phono3py 4.13 and FourPhonon 1.3, with our own scripts for the force constants", "known_error": "In our test of r²SCAN near 300 K on 7 crystals with such strongly damped phonons, it was typically a factor of 1.4 from the measured value, and mostly too low."}, "notes": ["The crystal is taken as perfectly ordered, and any mixing of its elements on one kind of site, as in a solid solution, would usually lower the conductivity, and greatly if their masses differ widely.", "The conductivity is a mean over directions, for the perfect lattice as it is at 0 K, whether or not that survives to this temperature.", "The force constants were fitted to the forces in 166 randomly displaced supercells, with Born charges found by perturbation theory with r²SCAN.", "The strongest bonds set the cubic forces' share, which says little of a loosely held atom.", "The carriers' medians are weighted by the heat that each mode carries, and that of the free path needn't be the product of the other two. These medians follow whichever modes still carry the heat, so more scattering can raise them.", "Branches are counted from the lowest at each wavevector.", "The phonons' mesh has 3,267 wavevectors, and a listed mode's share of the heat is that of all its equivalent wavevectors together. The modes nearest Γ also stand for the longer waves that the mesh misses, so their shares, and those of the lowest frequencies, depend on the mesh.", "Tunnelling between branches is in the conductivity, and is left out of the shares of the heat and of the medians.", "Wavevectors q are in the reciprocal axes of the conventional cell.", "The remaining notes are on the crystal's structure and ground state.", "The gap of a halide in r²SCAN is typically 25 to 35% too narrow, by our tests."], "caution": "Some of these results are doubtful; see the notes after them.", "structure": {"cell": {"a": 6.429, "c": 7.362}, "sites": [["Ca", "3a", 0, 0, 0], ["In", "3a", 0, 0, 0.4591], ["F", "9b", 0.188, 0.812, 0.8898]], "relaxed_in": "r²SCAN", "starting_structure": "a calculated one from the Alexandria database"}, "values": {"conductivity_W_per_m_K": 1.9, "conductivity_by_axis_W_per_m_K": {"a": 1.9, "b": 1.9, "c": 1.9}, "isotopically_pure_conductivity_W_per_m_K": 1.9, "conductivity_in_100_nm_grains_W_per_m_K": 1.5, "conductivity_by_axis_within_one_100_nm_grain_W_per_m_K": {"a": 1.5, "b": 1.5, "c": 1.4}, "frequency_below_which_heat_is_carried_in_100_nm_grains_cm-1": {"50%": 47, "90%": 223}, "percent_of_heat_by_the_lowest_three_branches_in_100_nm_grains": 70, "lattice_thermal_diffusivity_mm2_per_s": 0.9, "isochoric_heat_capacity_MJ_per_m3_K": 2.15, "heat_carriers": {"median_free_path_nm": 20, "median_speed_km_per_s": 2.0, "median_lifetime_ps": 10, "percent_of_heat_capacity_that_carries_half_the_heat": 0.84}, "frequency_below_which_heat_is_carried_cm-1": {"50%": 38, "90%": 211}, "percent_of_heat_by_frequency_cm-1": {"0 to 50": 66, "50 to 100": 14, "100 to 150": 4, "150 to 200": 3, "200 to 250": 8, "250 to 300": 3, "over 300": 2}, "percent_of_heat_by_branch": {"1": 24, "2": 28, "3": 26, "4": 2, "5": 3, "6": 1, "7 to 15": 16}, "modes_that_carry_the_most_heat": [{"branch": 3, "at": "q = (1/11, 0, 0)", "equivalent_wavevectors": 6, "frequency_cm-1": 24, "speed_km_per_s": 4.2, "lifetime_ps": 34, "percent_of_heat": 5.5}, {"branch": 3, "at": "q = (0, 0, 1/9)", "equivalent_wavevectors": 2, "frequency_cm-1": 16, "speed_km_per_s": 3.1, "lifetime_ps": 97, "percent_of_heat": 2.9}, {"branch": 3, "at": "q = (0, 1/11, 1/9)", "equivalent_wavevectors": 6, "frequency_cm-1": 30, "speed_km_per_s": 3.8, "lifetime_ps": 25, "percent_of_heat": 2.9}, {"branch": 2, "at": "q = (1/11, 0, 0)", "equivalent_wavevectors": 6, "frequency_cm-1": 13, "speed_km_per_s": 2.4, "lifetime_ps": 52, "percent_of_heat": 2.8}, {"branch": 1, "at": "q = (1/11, 0, 0)", "equivalent_wavevectors": 6, "frequency_cm-1": 11, "speed_km_per_s": 2.1, "lifetime_ps": 62, "percent_of_heat": 2.5}, {"branch": 1, "at": "q = (1/11, 0, 1/9)", "equivalent_wavevectors": 6, "frequency_cm-1": 14, "speed_km_per_s": 1.9, "lifetime_ps": 78, "percent_of_heat": 2.2}, {"branch": 3, "at": "q = (1/11, 0, 1/9)", "equivalent_wavevectors": 6, "frequency_cm-1": 31, "speed_km_per_s": 3.8, "lifetime_ps": 16, "percent_of_heat": 1.9}, {"branch": 2, "at": "q = (1/11, 0, 1/9)", "equivalent_wavevectors": 6, "frequency_cm-1": 15, "speed_km_per_s": 2.0, "lifetime_ps": 57, "percent_of_heat": 1.8}], "heat_capacity_weighted_anharmonic_linewidth_percent_of_frequency": 6.6, "cubic_forces_at_classical_thermal_displacements_percent_of_harmonic": 28, "four_phonon_percent_of_heat_carrying_phonons_scattering": 12, "tunnelling_percent_of_conductivity": 13}, "ground_state": {"method": "r²SCAN", "program": "dft", "energy_above_hull_meV_per_atom": 104, "magnetic_order": "none"}, "notes_on_the_results": {"notes": ["The conductivity would be 13% higher without four-phonon scattering, and unchanged in the relaxation-time approximation.", "Our own correction for the longest sound waves, which phono3py's mesh samples poorly, gives 10% of the conductivity.", "The grains' walls are taken to scatter every phonon. The conductivity in grains includes 0.26 W/(m K) of tunnelling, which was calculated again with the walls' scattering added to the modes' widths. The values by axis within one grain include tunnelling.", "Tunnelling isn't calculated again for the mean values without four-phonon scattering and with one isotope of each element, but is held at 0.26 W/(m K).", "By the fitted force constants, the lowest optical mode at Γ is 99 cm⁻¹, moving the atoms mostly perpendicular to c, with 43% of its kinetic energy on In, 40% on F and 17% on Ca; and the lowest mode of the waves that double the cell, at q = (0, 1/2, 1), is 47 cm⁻¹, moving the atoms mostly perpendicular to c, with 86% of its kinetic energy on In and 11% on F. A mode can be low because its atoms are heavy, so these shares needn't show which atom is held most loosely.", "At 300 K its phonons are strongly damped. Heat then also shifts their frequencies, which is left out, and can change the value by a third or more.", "A separate calculation of its harmonic spectrum, by frozen waves, found no imaginary mode at its own wavevectors."]}, "run_times": {"this_property": ["Drawing of randomly displaced supercells: 1 s on 4 vCPUs (AMD EPYC).", "r²SCAN single point, 170 runs: from 5 s (20 atoms, 2×2×2 k-mesh) to 22 s (30 atoms, 18 k-points) on 4 vCPUs, summing to 32 min.", "r²SCAN DFPT permittivity and Born charges with their ground state (5 atoms, 108 k-points, further k-points of its own for the field's response): 12 s on 4 vCPUs (AMD EPYC).", "phono3py and FourPhonon, phonon Boltzmann transport with three-phonon scattering and randomly sampled four-phonon processes, after a fit of force constants to given forces (5 atoms, 3,267 three-phonon q-points): 5.1 min on 16 vCPUs (AMD EPYC).", "Together these used 3.5 vCPU-hours."]}}